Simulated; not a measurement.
{"formula": "GaVO3", "space_group": "Pnma", "property": "magnetic ordering temperature, exchange couplings and magnons", "method": {"name": "r²SCAN+U (U = 1 eV on V) fit to collinear orders' energies, with a classical Monte Carlo", "program": "The DFT code and UppASD 6.0.2", "known_error": "On oxides and fluorides with a U it was mostly too low, and came within a quarter of the measured ordering temperature for 7 of 9 in our first test but only 1 of 11 in a second, where it gave 0.1 to 2 times the measured one, and it was far too high for a ferromagnetic iodide."}, "notes": ["The couplings are from the energies of collinear orders, with the relaxed crystal held. 15 runs were made, in cells of up to 40 atoms. The k-meshes have 32 to 75 points.", "The Curie–Weiss temperature is much rougher than an ordering temperature, and can have the wrong sign where couplings compete.", "A coupling's neighbours are the number of such pairs that an atom of its first site has, on average.", "With the same couplings, quantum spins S would have mean-field and Curie–Weiss temperatures (S + 1)/S times as large as these classical ones.", "With a U the couplings and magnons may still be too strong. Classical spins order too low, which can hide that in the temperature.", "The remaining notes are on the crystal's structure and ground state.", "In our tests on oxides, the gap in r²SCAN with a U missed measured ones by 0.5 eV on average, and was about as often too wide as too narrow.", "r²SCAN+U can choose the wrong magnetic order, or give one to a crystal that really has none."], "caution": "Some of these results are doubtful; see the notes after them.", "values": {"curie_temperature_K": 100, "mean_field_temperature_K": 162, "curie_weiss_temperature_K": 162, "model_keeps_the_order": true, "magnon_bandwidth_meV": 80, "spin_wave_stiffness_meV_Å2": 67, "exchange_stiffness_pJ_per_m": 1.1, "mean_spins_with_what_they_induce_μB": {"V": 2.0}, "chief_couplings": [{"pair": "V–V", "distance_Å": 3.58, "neighbours": 4, "J_meV": 9.7}, {"pair": "V–V", "distance_Å": 3.88, "neighbours": 2, "J_meV": 0.46}, {"pair": "V–V", "distance_Å": 5.07, "neighbours": 2, "J_meV": 0.48}, {"pair": "V–V", "distance_Å": 5.28, "neighbours": 4, "J_meV": 0.38}, {"pair": "V–V", "distance_Å": 5.28, "neighbours": 4, "J_meV": -0.06}]}, "structure": {"cell": {"a": 5.067, "b": 7.767, "c": 5.053}, "sites": [["Ga", "4c", 0.0117, 0.25, 0.4839], ["V", "4a", 0, 0, 0], ["O", "4c", 0.3758, 0.25, 0.3719], ["O", "8d", 0.1701, 0.5742, 0.3421]], "relaxed_in": "r²SCAN+U (U = 1 eV on V)", "starting_structure": "a calculated one from the Alexandria database"}, "ground_state": {"method": "r²SCAN+U", "program": "dft", "energy_above_hull_meV_per_atom": 109, "magnetic_order": "ferromagnetic"}, "notes_on_the_results": {"notes": ["They are fitted to E = −Σ J e·e over pairs of unit vectors, so a positive J favours parallel spins. There are 7 couplings, out to 6.4 Å, which take in those of longer bonds. Of the couplings, 2 are too small to tell from none, and taken as none. The fit has no separate term for one bond within that reach, at 6.38 Å, so its coupling is either missing or taken in by others. The fit misses the energies by 0.14 meV per spin, where those energies span 40 meV per spin.", "All of one atom's couplings add up to: V +42.0 meV.", "In the model this order is stable against every small turn, so no spiral, canting or other order lies lower.", "The magnons are from linear spin-wave theory without anisotropy. Their stiffness is the geometric mean of three principal values that run from 17 to 140 meV Å².", "The remaining notes are on the crystal's structure and ground state.", "The crystal lies 109 meV per atom above another structure of this formula, one from our own calculations in space group C2/c."]}, "run_times": {"this_property": ["r²SCAN+U single point, 14 runs (spin-polarised): from 10 s (20 atoms, 75 k-points) to 24 s (40 atoms, 45 k-points) on 16 vCPUs (AMD EPYC), summing to 4.0 min.", "r²SCAN+U single point (20 atoms, 75 k-points, spin-polarised): 20 s on 4 vCPUs (AMD EPYC).", "UppASD, classical Heisenberg Monte Carlo temperature scan with the model's ground state and spin waves (4 spins and 32 couplings per cell, supercells of some thousands of spins): 39 s on 16 vCPUs (AMD EPYC).", "Together these used 75 vCPU-minutes."]}}